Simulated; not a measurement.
{"formula": "La2Ni5Zn5", "space_group": "Pmmm", "property": "optical response and colour of a metal", "method": {"name": "r²SCAN", "program": "dft", "known_error": "In our tests on 21 metals, its reflectance near 633 nm missed the measured one by 4 percentage points in the median, but by 19 to 28 in copper, TiN and AuAl₂, and in an earlier test by 38 in VN."}, "notes": ["The spectrum is that of independent particles, without local fields or spin–orbit coupling. The free electrons' damping isn't calculated, but taken as 0.1 eV. The transitions between bands are smeared by 0.1 eV, and their lifetimes, which would smooth peaks and dips, are left out.", "A reflectance is a flat surface's at normal incidence, and the colour is that of its mirror reflection in daylight. They and ε are means over polarisations. The film is free-standing and has that mean ε, and the sunlight is AM1.5G. The sphere is far smaller than the wavelength, and a value for a range is a mean over photon energy. The dip is the lowest clear local minimum from 390 to 750 nm, and its place is only rough.", "r²SCAN misplaces the f levels of La, so the transitions from or to them are unreliable.", "The lowest plasmon is taken as the first energy at which ε₁ rises through zero with an ε₂ under 2, or under 5 if that zero is sharp. The strongest peak of energy loss can lie far higher. Over 8 eV ε₁ often grazes zero, so the plasmon can be many eV wide, and another zero could have counted. Its energy hasn't been tested against measurement."], "values": {"unscreened_plasma_energy_of_free_electrons_eV": 4.34, "least_unscreened_plasma_energy_over_polarisations_eV": 3.21, "polarisation_of_plasmon_and_onset": "along a", "lowest_plasmon_eV": 12.4, "interband_onset_eV": null, "reflectance_percent": {"450 nm": 49, "550 nm": 50, "633 nm": 56, "650 nm": 58}, "permittivity_at_633_nm": {"ε1": -4.3, "ε2": 13}, "dip_in_reflectance": {"wavelength_nm": 480, "reflectance_percent": 49}, "interband_ε2": {"0.5 eV": 79, "0.75 eV": 49, "1 eV": 33, "1.25 eV": 27, "1.5 eV": 21, "2 eV": 13, "3 eV": 14, "5 eV": 6.5}, "plasmonic_quality_−ε1/ε2_at_633_nm": 0.33, "colour_CIELAB": {"L*": 77, "a*": 3, "b*": 1, "C*": 4}, "sunlight_absorbed_by_an_opaque_piece_percent": 37, "daylight_through_a_10_nm_film_percent": 32, "width_of_hyperbolic_range_eV": 0.0, "absorption_of_a_small_sphere_in_water_um2_per_um3": {"400 to 700 nm": 18, "700 to 1350 nm": 4.9}, "mean_interband_ε2_from_800_to_2500_nm": 39}, "structure": {"cell": {"a": 3.923, "b": 5.261, "c": 9.109}, "sites": [["La", "1a", 0, 0, 0], ["La", "1g", 0, 0.5, 0.5], ["Ni", "1d", 0.5, 0, 0.5], ["Ni", "4v", 0.5, 0.2469, 0.2515], ["Zn", "1f", 0.5, 0.5, 0], ["Zn", "2q", 0, 0, 0.3336], ["Zn", "2r", 0, 0.5, 0.1755]], "relaxed_in": "r²SCAN", "starting_structure": "a calculated one from the Alexandria database"}, "ground_state": {"method": "r²SCAN", "program": "dft", "energy_above_hull_meV_per_atom": 51, "magnetic_order": "none"}, "notes_on_the_results": {"notes": ["The free electrons' plasma energy is 4.34 eV (5.9 along a, 3.2 along b and 3.4 along c). The plasmon is given for light polarised along a, where the crystal conducts best. With the transitions between bands, the lowest plasmon lies at 12.40 eV, where that polarisation's ε₁ rises through zero and ε₂, with the free electrons' part, is 1.2.", "For light polarised along a, the ε₂ of the transitions between bands is already over 1 at 0.3 eV, the lowest energy that is looked at, so no onset is given. A clear window, in which it stays under 1 just above the plasmon, is looked for only where the plasmon lies under 5 eV.", "At 633 nm, by axis, ε is −11 + 11i along a, −1.3 + 15i along b and −1.0 + 14i along c. Depending on the polarisation, it reflects 69% along a, 51% along b and 49% along c, a contrast of 20 points.", "The absorption of a small sphere of it in water has no strong, clear peak between 0.5 and 5 eV, but rises to 83 μm² per μm³ by 5 eV. The sphere's plasmon needs ε₁ near −3.5 and a small ε₂.", "From 2.03 eV to 2.77 eV, ε₁ is negative for one polarisation and positive for another, and that is the widest of several such stretches. But to count as hyperbolic it has to be larger in size than ε₂ in both, and no such range is 0.05 eV wide. Within that stretch it comes nearest at 2.32 eV, where ε is −5.2 + 9.5i along a, 1.6 + 15i along b and 2.9 + 15i along c.", "The remaining notes are on the crystal's structure and ground state.", "Another structure of this formula, one from OQMD in space group Pmmm too but with its atoms arranged differently, lies 20 meV per atom below the crystal."]}, "run_times": {"this_property": ["r²SCAN single point with independent-particle optics (12 atoms, 336 k-points, 168-point k-mesh for the optics, 196 bands, k·p interpolation between the k-points): 2.8 min on 4 vCPUs (AMD EPYC)."]}}